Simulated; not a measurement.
{"formula": "Pd4CuInP", "space_group": "P4/mmm", "property": "orbital make-up of the electronic states", "method": {"name": "r²SCAN, with Löwdin's projections of the states", "program": "our DFT code", "known_error": "In our tests on 61 crystals, our DFT code and VASP agreed within 0.05 eV on a centre and 1 point on a share nine times in ten, but another choice of orbitals often changes a share by 10 to 60% of itself, and typically moves a centre by 0.1 eV, or by 0.3 for an early metal's d and 0.7 for a metal's p."}, "notes": ["Our DFT code projects the states on free atoms' orbitals, made orthogonal by Löwdin's method, and our own script averages over energy, so counts and shares are approximate.", "A shell's centre is the mean energy of the middle 80% of its filled states, over all its element's atoms, and its marks are the means around their 10% and 90% points. Its count includes its share of the bonds, so a formally empty shell has one too.", "Energies are from the Fermi level, and states are counted down to −12 eV, or −17 for In 5s, In 5p and P 3p. A shell may have gaps between its marks, so its centre is a mean and needn't be a level. Weight in a distant band can pull a mark far out, and the centre too.", "Densities of states are of both spins, and are converged to about 5%, except beside narrow peaks and in dips. Those at the Fermi level are averaged over about 0.1 eV, so beside a steep edge they take in its tail.", "The rest of the states lies in shells that aren't named, such as most elements' outer s, or in no orbital, as between the atoms. Most metals' empty p shells aren't projected on, so their neighbours' counts and shares take in part of that weight.", "These states are calculated without spin–orbit coupling, which would split In 5p."], "structure": {"cell": {"a": 3.957, "c": 6.797}, "sites": [["Pd", "4i", 0, 0.5, 0.2917], ["Cu", "1a", 0, 0, 0], ["In", "1c", 0.5, 0.5, 0], ["P", "1b", 0, 0, 0.5]], "relaxed_in": "r²SCAN", "starting_structure": "a calculated one, made by putting other elements into a structure from the Materials Project or the Crystallography Open Database and relaxing it with the learned potential PET-OMat"}, "values": {"filled_shells": {"Pd 4d": {"electrons_per_atom": 9.2, "centre_eV": -3.64, "lower_mark_eV": -5.8, "upper_mark_eV": -1.9}, "Cu 3d": {"electrons_per_atom": 9.8, "centre_eV": -3.05, "lower_mark_eV": -4.3, "upper_mark_eV": -2.1}, "In 5s": {"electrons_per_atom": 1.2, "centre_eV": -6.53, "lower_mark_eV": -8.7, "upper_mark_eV": -1.5}, "In 5p": {"electrons_per_atom": 2.2, "centre_eV": -4.03, "lower_mark_eV": -6.8, "upper_mark_eV": -1.0}, "P 3p": {"electrons_per_atom": 3.5, "centre_eV": -5.5, "lower_mark_eV": -7.1, "upper_mark_eV": -1.2}}, "states_at_the_fermi_level_per_eV_per_atom": 0.29, "mean_states_per_eV_per_atom_in_ranges_from_the_fermi_level": {"−1.5 to 0 eV": 0.3, "−0.3 to 0 eV": 0.26, "0 to 0.3 eV": 0.49, "0 to 1.5 eV": 0.41}, "shares_at_the_fermi_level_percent": {"Pd 4d": 41, "P 3p": 18, "In 5p": 17, "Cu 3d": 4, "In 5s": 2, "the rest": 18}, "states_at_the_fermi_level_per_eV_per_atom_of_its_element": {"Pd 4d": 0.21, "Cu 3d": 0.077, "In 5s": 0.044, "In 5p": 0.34, "P 3p": 0.37}}, "ground_state": {"method": "r²SCAN", "program": "our DFT code", "energy_above_hull_meV_per_atom": 33, "magnetic_order": "none"}, "repeats": [{"of": "the analysis of the shells", "report": ["Our own script projected VASP's r²SCAN states of our DFT code's structure on free atoms' orbitals, made orthogonal by Löwdin's method, so counts and shares are approximate.", "Filled states per atom, of the shells that this analysis covers, with their centre, and in brackets their mean energies around the 10% and the 90% mark: Pd 4d, 9.2 electrons at −3.64 eV (−5.78 to −1.93); Cu 3d, 9.8 electrons at −3.05 eV (−4.29 to −2.12); In 5s, 1.2 electrons at −6.49 eV (−8.64 to −1.48); In 5p, 2.2 electrons at −4.04 eV (−6.84 to −0.97); P 3p, 3.5 electrons at −5.52 eV (−7.12 to −1.24).", "Energies are from the Fermi level, and states are counted down to −12 eV, or −17 for In 5s, In 5p and P 3p. A shell may have gaps between its marks, and a little weight in a distant band can pull either one far out."]}, {"of": "the analysis of the Fermi level", "report": ["Our own script projected VASP's r²SCAN states of our DFT code's structure on free atoms' orbitals, made orthogonal by Löwdin's method, so counts and shares are approximate.", "States at the Fermi level, per eV and per atom of each element: Pd 4d 0.223, Cu 3d 0.080, In 5s 0.049, In 5p 0.360 and P 3p 0.391. So the states there are 41% Pd 4d, 4% Cu 3d, 2% In 5s, 17% In 5p, 18% P 3p and 18% in other orbitals.", "All the states, of both spins, per eV and atom: 0.308 at the Fermi level. Below it they average 0.256 over 0.3 eV and 0.301 over 1.5 eV, and above it 0.487 and 0.407.", "Within 1.5 eV of the Fermi level, and averaged over about 0.1 eV, that density is highest (0.59) at the lower end of that range. It is lowest (0.16) at −0.65 eV."]}], "notes_on_the_results": {"notes": ["Within 1.5 eV of the Fermi level the density of states, per eV and atom and averaged over about 0.1 eV, is highest (0.59) at the lower end of that range. Within 1.5 eV of the Fermi level it is lowest (0.16) at −0.65 eV."]}, "run_times": {"this_property": ["Our DFT code, r²SCAN single point with density of states (7 atoms, 486 k-points, 2,890-point k-mesh for the density of states): 45 s on 4 vCPUs (AMD EPYC)."]}}